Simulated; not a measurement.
{"formula": "LaLuO3", "space_group": "Pnma", "property": "pair of antisites", "of": {"defect": "La and Lu on each other's sites", "charge": 0}, "method": {"name": "r²SCAN supercell, relaxed in a fixed cell", "program": "dft", "known_error": "It wasn't checked against measurement; in seven tests a larger cell changed it by up to 0.34 eV, and may change it by more where the two atoms aren't neighbours or leave their sites."}, "notes": ["Two nearby atoms of unlike elements, from among La and Lu, were exchanged in a supercell of 80 atoms that repeats every 11.6 Å, and all atoms were relaxed in the fixed cell.", "Only the neutral defect was calculated, though in a crystal with a gap a charged one may cost less.", "The remaining notes are on the crystal's structure and ground state.", "The gap in r²SCAN is typically 20 to 30% too narrow, by our tests."], "values": {"energy_to_exchange_two_nearby_atoms_eV": 1.68}, "structure": {"cell": {"a": 6.007, "b": 8.373, "c": 5.819}, "sites": [["La", "4c", 0.049, 0.25, 0.4856], ["Lu", "4a", 0, 0, 0], ["O", "4c", 0.4496, 0.25, 0.6199], ["O", "8d", 0.1964, 0.5637, 0.6947]], "relaxed_in": "r²SCAN", "starting_structure": "a calculated one from the Materials Project"}, "ground_state": {"method": "r²SCAN", "program": "dft", "energy_above_hull_meV_per_atom": 0, "magnetic_order": "none"}, "notes_on_the_results": {"notes": ["The cheapest pair is La–Lu (3.53 Å), whose exchange takes 1.68 eV.", "The mean distance to the atoms that were nearest to each site goes from 2.42 to 2.23 Å with Lu on La's site and from 2.21 to 2.37 Å with La on Lu's site. The distances that shorten by 0.4 Å or more, to under 3.6 Å, are 1 La–O from 3.03 to 2.56 Å, 1 Lu–O from 3.03 to 2.46 Å and 1 O–O from 3.79 to 3.26 Å.", "The crystal's gap in r²SCAN is 4.65 eV, and the swap leaves no level deep in it, and no free electrons or holes.", "A learned potential (PET-OMat) gave DFT its first guesses, and found no other low minimum by pushing the atoms around this pair, leaving aside any in which it goes back. Also relaxed: La–Lu (3.91 Å), 0.04 eV higher; La–Lu (3.66 Å), 0.05 eV higher; La–Lu (3.42 Å) from a pushed guess, 0.08 eV higher; La–Lu (3.42 Å) from its first guess, 0.17 eV higher."]}, "run_times": {"this_property": ["The learned potential PET-OMat, relaxations of a supercell with an antisite pair (80 atoms, 4 defect positions): 46 s on 16 vCPUs (Intel Xeon).", "r²SCAN relaxation in a fixed cell, 6 runs (80 atoms, 8 k-points): from 5.6 min (5 steps) to 22 min (10 steps) on 16 vCPUs, summing to 72 min.", "r²SCAN single point, 14 runs (80 atoms): from 79 s (16 k-points) to 6.6 min (8 k-points, spin-polarised) on 16 vCPUs, summing to 54 min.", "r²SCAN single point, 2 runs (20 atoms): 9 s (32 k-points) and 13 s (64 k-points) on 4 vCPUs (AMD EPYC).", "Together these used 34 vCPU-hours.", "Its runs, timed or not, include those on the perfect crystal."]}}